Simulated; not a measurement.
{"formula": "CeBS3", "space_group": "Pna2_1", "property": "orbital make-up of the electronic states", "method": {"name": "r²SCAN, with Löwdin's projections of the states", "program": "our DFT code", "known_error": "In our tests on 61 crystals, our DFT code and VASP agreed within 0.05 eV on a centre and 1 point on a share nine times in ten, but another choice of orbitals often changes a share by 10 to 60% of itself, and typically moves a centre by 0.1 eV, or by 0.3 for an early metal's d and 0.7 for a metal's p."}, "notes": ["Our DFT code projects the states on free atoms' orbitals, made orthogonal by Löwdin's method, and our own script averages over energy, so counts and shares are approximate.", "A shell's centre is the mean energy of the middle 80% of its filled states, over all its element's atoms, and its marks are the means around their 10% and 90% points. Its count includes its share of the bonds, so a formally empty shell has one too.", "Energies are from the valence-band top, and states are counted down to −12 eV, or −17 for Ce 5d, B 2p and S 3p. A shell may have gaps between its marks, so its centre is a mean and needn't be a level. Weight in a distant band can pull a mark far out, and the centre too.", "The shares of the highest filled and the lowest empty state are means over any states that are degenerate with them. Those within 0.3 eV can differ, since a flatter band nearby can outweigh that state.", "The rest of the states lies in shells that aren't named, such as most elements' outer s, or in no orbital, as between the atoms. Most metals' empty p shells aren't projected on, so their neighbours' counts and shares take in part of that weight.", "The d shell of Ce is wide enough to take in part of the neighbours' states, so its weight in the filled states can be too high.", "These states are calculated without spin–orbit coupling, which would split Ce 4f.", "The remaining notes are on the crystal's structure and ground state.", "r²SCAN leaves the 4f electron of trivalent Ce at the Fermi level, which can make an insulator a metal. A partly filled 4f shell has several states in r²SCAN, and a calculation can end in one that is up to 0.1 eV per atom above the lowest.", "r²SCAN can choose the wrong magnetic order, or give one to a crystal that really has none."], "caution": "The crystal's structure or ground state is in some doubt; see the notes after the results.", "values": {"filled_shells": {"Ce 5d": {"electrons_per_atom": 1.6, "centre_eV": null, "lower_mark_eV": null, "upper_mark_eV": -1.8}, "Ce 4f": {"electrons_per_atom": 1.2, "centre_eV": -0.22, "lower_mark_eV": -2.2, "upper_mark_eV": 0.0}, "B 2p": {"electrons_per_atom": 2.2, "centre_eV": null, "lower_mark_eV": null, "upper_mark_eV": -3.2}, "S 3p": {"electrons_per_atom": 4.5, "centre_eV": -3.27, "lower_mark_eV": -6.0, "upper_mark_eV": -1.5}}, "shares_within_0.3_eV_of_the_valence_band_top_percent": {"Ce 4f": 98, "S 3p": 2}, "shares_within_0.3_eV_of_the_conduction_band_bottom_percent": {"Ce 4f": 95, "Ce 5d": 1, "S 3p": 1, "B 2p": 1, "the rest": 1}, "shares_of_the_highest_filled_state_percent": {"Ce 4f": 97, "S 3p": 2}, "shares_of_the_lowest_empty_state_percent": {"Ce 4f": 96, "B 2p": 2, "Ce 5d": 1, "the rest": 1}, "other_spins_edge_below_the_valence_band_top_eV": 1.07, "other_spins_edge_above_the_conduction_band_bottom_eV": 0.62, "top_and_bottom_have_opposite_spins": false}, "structure": {"cell": {"a": 7.687, "b": 6.023, "c": 8.979}, "sites": [["Ce", "4a", 0.115, 0.0733, 0], ["B", "4a", 0.147, 0.5953, 0.1711], ["S", "4a", 0.0023, 0.5941, 0.0132], ["S", "4a", 0.2029, 0.8658, 0.7024], ["S", "4a", 0.1721, 0.835, 0.2931]], "relaxed_in": "r²SCAN", "starting_structure": "a measured one from the Crystallography Open Database"}, "ground_state": {"method": "r²SCAN", "program": "our DFT code", "energy_above_hull_meV_per_atom": 0, "magnetic_order": "ferromagnetic"}, "notes_on_the_results": {"notes": ["Part of Ce 5d lies far down, among the s bands, which pull its lower mark down to −12.3 eV, and can pull its centre too, which comes out at −4.27 eV, so neither is given as a value.", "Part of B 2p lies far down, among the s bands, which pull its lower mark down to −13.2 eV, and can pull its centre too, which comes out at −7.23 eV, so neither is given as a value.", "The remaining notes are on the crystal's structure and ground state.", "Beside the open 4f shell of trivalent Ce, the gap in r²SCAN usually opens at the 4f levels, and one of this size was typically a third of HSE06's in our tests."]}, "run_times": {"this_property": ["Our DFT code, r²SCAN single point with density of states (20 atoms, 80 k-points, 504-point k-mesh for the density of states, spin-polarised): 5.0 min on 16 vCPUs (AMD EPYC)."]}}